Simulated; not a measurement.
{"formula": "YInI4", "space_group": "C2/m", "property": "refractive index and optical absorption", "method": {"name": "r²SCAN+rVV10 by independent particles, moved to HSE06's gap, without excitons, local fields, phonons or spin–orbit coupling", "program": "dft", "known_error": "In our tests on 54 crystals with direct gaps over 1.2 eV, it missed the refractive index measured below the gap by 3% on average, while Abbe numbers were about a quarter too high, and absorption near the edge was often only half the measured."}, "notes": ["Local fields would lower the index and the absorption most for light polarised perpendicular to its layers. In our tests on four layered semiconductors, that index less the one within the layers was 0.2 to 0.6 too high, so a large birefringence may be half the real one, and a small one many times too small or of the wrong sign. If p, d or f levels of I form a band edge, spin–orbit coupling mixes them, which can brighten a weak or forbidden transition, though not one that parity forbids, and can shrink the spread between polarisations.", "The onsets share the error of HSE06's gap. In our tests on 31 oxides and halides of Zn, Cd, Ga, In, Ge, Sn or Sb, HSE06's gap was nearly always narrower than the measured one, by 0.55 eV on average.", "Coordinates of k are in the reciprocal axes of the conventional cell.", "The remaining notes are on the crystal's structure and ground state.", "The gap of a halide in r²SCAN+rVV10 is typically 25 to 35% too narrow, by our tests."], "caution": "Some of these results are doubtful; see the notes after them.", "structure": {"cell": {"a": 13.923, "b": 4.41, "c": 8.517, "beta": 103.29}, "sites": [["Y", "2a", 0, 0, 0], ["In", "2d", 0, 0.5, 0.5], ["I", "4i", 0.1336, 0, 0.3287], ["I", "4i", 0.3743, 0, 0.1029]], "relaxed_in": "r²SCAN+rVV10", "starting_structure": "a calculated one from the Alexandria database"}, "values": {"refractive_index_at_long_wavelengths": 2.23, "electronic_permittivity": 4.98, "refractive_index_at_589_nm": 2.41, "refractive_index_at_589_nm_by_polarisation": {"nearly perpendicular to the bc plane": 2.28, "along b": 2.35, "at 7° from c": 2.6}, "birefringence_at_long_wavelengths": 0.206, "birefringence_at_589_nm": 0.324, "abbe_number": null, "onset_of_direct_absorption_at_1_per_μm_eV": 2.68, "onset_above_band_gap_eV": 0.82, "onset_of_direct_absorption_at_10_per_μm_eV": 3.26, "direct_absorption_at_589_nm_per_μm": 0.28, "efficiency_of_an_ideal_solar_cell_0.5_μm_thick_by_direct_absorption_percent": 8.8}, "ground_state": {"method": "r²SCAN+rVV10", "program": "dft", "energy_above_hull_meV_per_atom": 45, "magnetic_order": "none"}, "notes_on_the_results": {"notes": ["Every transition is moved up by 0.47 eV, which makes the least direct gap 2.07 eV, as in HSE06. The band gap in HSE06 is 1.86 eV, and without phonons nothing is absorbed between the two.", "The transition across r²SCAN+rVV10's least direct gap, at the zone-boundary point k = (1, 0, −0.5), is weak: its Kane energy 2|p|²/m is 0.15 eV, as a mean over polarisations. The first transition at that point whose mean Kane energy is 1 eV or more lies 1.32 eV higher.", "Direct absorption that is under 1 per μm, but can still matter in a thick piece, begins at the least direct gap of 2.07 eV.", "Some polarisation reaches 1 per μm at 2.12 eV, and at 3.39 eV all of them do, a spread of 1.27 eV. The first polarisation lies at 33° from a and the last perpendicular to the bc plane, 44° apart. In between, the strongest absorption falls back to 1.1 per μm, at 3.04 eV.", "Up to 9 eV, the mean ε₂, smoothed by 0.1 eV, has peaks of 6.0 at 3.4 eV, 7.6 at 5.4 eV and 7.3 at 6.5 eV.", "Light of 589 nm lies above the direct gap, so the index there is the real part of a complex one, which we haven't tested and which can change fast with the wavelength. The mean index rises by 0.1512 from 656 to 486 nm, for an Abbe number of 9.4, which doesn't count, since the crystal absorbs at or near those wavelengths.", "Sunlight (AM1.5G) offers 18.0 mA/cm² above the band gap of 1.86 eV, of which a film 500 nm thick on a mirror, with no reflection at its front, absorbs 6.3 by direct transitions. With only the radiative loss of a perfect absorber with that gap, a film's efficiency would be 8.8%.", "Spin–orbit coupling, which is left out, narrows the least direct gap by 0.08 eV, and may move the onsets by as much."]}, "run_times": {"this_property": ["HSE06 single point with band energies (6 atoms, 72 k-points, bands at 4 k-points): 25 s on 16 vCPUs (Intel Xeon).", "r²SCAN+rVV10 single point with independent-particle optics (6 atoms, 80 k-points, 94 bands, k·p interpolation between the k-points): 1.9 min on 4 vCPUs (Intel Xeon).", "r²SCAN+rVV10 single point with independent-particle optics (6 atoms, 80 k-points, 1 k-point for the optics, 20 empty bands): 44 s on 4 vCPUs (Intel Xeon).", "Together these used 17 vCPU-minutes."]}}